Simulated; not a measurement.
{"formula": "YMg3Au4", "space_group": "P4/mmm", "property": "electric field gradients and quadrupole couplings", "method": {"name": "r²SCAN", "program": "dft", "known_error": "These runs use's own PAW data, which differ from the ground state's."}, "notes": ["The gradients are for atoms at rest. Vzz is the tensor's principal value of largest size. A coupling is the size of eQVzz/h, for the isotope's tabulated quadrupole moment Q (Stone, IAEA, INDC(NDS)-0833, 2021). A site's number counts its element's sites in the structure's order.", "Spin–orbit coupling is left out, which can move the gradients at and beside Au. In our tests it moved some heavy elements' by next to nothing, and Bi's in Bi₂Se₃ by over half."], "caution": "Some of these results are doubtful; see the notes after them.", "structure": {"cell": {"a": 4.731, "c": 6.835}, "sites": [["Y", "1a", 0, 0, 0], ["Mg", "1b", 0, 0, 0.5], ["Mg", "1c", 0.5, 0.5, 0], ["Mg", "1d", 0.5, 0.5, 0.5], ["Au", "4i", 0, 0.5, 0.2682]], "relaxed_in": "r²SCAN", "starting_structure": "a calculated one from the Alexandria database"}, "values": {"sites": {"Y": {"Vzz_1e21_V_per_m2": -1.54, "asymmetry": 0.0}, "Mg1": {"Vzz_1e21_V_per_m2": -0.21, "asymmetry": 0.0, "isotope": "25Mg", "quadrupole_coupling_size_MHz": 1.03, "highest_NQR_line_MHz": 0.309}, "Mg2": {"Vzz_1e21_V_per_m2": 0.33, "asymmetry": 0.0, "isotope": "25Mg", "quadrupole_coupling_size_MHz": 1.58, "highest_NQR_line_MHz": 0.473}, "Mg3": {"Vzz_1e21_V_per_m2": 0.53, "asymmetry": 0.0, "isotope": "25Mg", "quadrupole_coupling_size_MHz": 2.57, "highest_NQR_line_MHz": 0.77}, "Au": {"Vzz_1e21_V_per_m2": 2.81, "asymmetry": 0.98, "isotope": "197Au", "quadrupole_coupling_size_MHz": 37.2, "highest_NQR_line_MHz": 21.4}}}, "ground_state": {"method": "r²SCAN", "program": "dft", "energy_above_hull_meV_per_atom": 35, "magnetic_order": "none"}, "notes_on_the_results": {"notes": ["By Löwdin's projections in the DFT code, Au's d orbitals hold 9.76 electrons, and dxy + dx²−y² − (dxz + dyz)/2 − dz² is +0.02, with z along the axis of Vzz. These counts move charge from anions to cations, so they compare only between sites with like neighbours, and to about 0.03 electron. A positive imbalance makes Vzz more positive, but uneven p orbitals, which aren't counted, often outweigh it.", "The gradient at Au is less sure than the known error says. Those of linear gold(I) were 11 to 38% too small, and those of square-planar gold(III) up to 1.9 mm/s off, most of all where the measured one is near zero.", "At Y, Mg1, Mg2 and Mg3, a coarser mesh of k-points may change the gradient by up to a quarter, or by 0.04 × 10²¹ V/m² where it is small.", "Where the asymmetry is near 1, Vzz's sign and axis say little."]}, "run_times": {"this_property": ["r²SCAN single point with electric field gradients (8 atoms, 2,592 k-points): 69 s on 4 vCPUs (Intel Xeon).", "r²SCAN single point with electric field gradients on a coarser k-mesh as a check (8 atoms, 1,210 k-points): 85 s on 4 vCPUs (Intel Xeon).", "r²SCAN single point (8 atoms, 576 k-points): 23 s on 4 vCPUs (AMD EPYC).", "Together these used 12 vCPU-minutes."]}}